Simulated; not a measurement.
{"formula": "Cu2F5", "space_group": "C2/c", "property": "effective masses", "method": {"name": "r²SCAN without spin–orbit coupling or phonons, as the bare bands' conductivity masses, averaged over each edge's carriers at 300 K", "program": "The DFT code and BoltzTraP2 26.3.1", "known_error": "We have no test on magnets, whose masses depend strongly on the functional."}, "notes": ["A carrier's mass is the harmonic mean over directions.", "The distance to the next band is the least at one k-point, among the states within 0.1 eV of the edge.", "The moments are held in their order, which a real crystal may have lost at 300 K. Another order, even of nearly the same energy, can halve or double a heavy mass.", "Coordinates of k are in the reciprocal axes of the conventional cell.", "The remaining notes are on the crystal's structure and ground state.", "r²SCAN can choose the wrong magnetic order, or give one to a crystal that really has none."], "caution": "Some of these results are doubtful; see the notes after them.", "structure": {"cell": {"a": 12.919, "b": 4.704, "c": 5.239, "beta": 103.03}, "sites": [["Cu", "8f", 0.1415, 0.247, 0.2843], ["F", "4e", 0, 0.1116, 0.25], ["F", "8f", 0.1089, 0.4272, 0.9606], ["F", "8f", 0.1974, 0.0714, 0.6209]], "relaxed_in": "r²SCAN", "starting_structure": "a calculated one from the Open Quantum Materials Database"}, "values": {"electron_mass_mₑ": 1.7, "electron_masses_by_direction_mₑ": {"at 5° from the normal to the bc plane": 0.69, "along b": 5.4, "at 5° from c": 12}, "electron_density_of_states_mass_mₑ": 3.0, "effective_density_of_conduction_states_at_300_K_per_cm3": 1.3e+20, "conduction_bottom_at": "zone-boundary point k = (0, 0, 0.5)", "distance_to_the_next_conduction_band_of_its_spin_eV": 0.4, "hole_mass_mₑ": 2.8, "hole_masses_by_direction_mₑ": {"at 6° from a": 1.1, "along b": 12, "at 6° from the normal to the ab plane": 17}, "hole_density_of_states_mass_mₑ": 7.9, "effective_density_of_valence_states_at_300_K_per_cm3": 5.5e+20, "valence_top_at": "near k = (0.1, 0, 0.34)", "distance_to_the_next_valence_band_of_its_spin_eV": 0.91}, "ground_state": {"method": "r²SCAN", "program": "dft", "energy_above_hull_meV_per_atom": 6, "magnetic_order": "antiferromagnetic"}, "notes_on_the_results": {"notes": ["The valence band comes within 0.02 eV of its top at the zone-boundary point k = (0, 0, 0.5) too.", "The gap of these bands, 0.40 eV, is well under HSE06's, 1.16, but HSE06 can overstate the gaps of such compounds, so either may be the nearer.", "The real crystal may be a metal, without these band edges.", "The remaining notes are on the crystal's structure and ground state.", "Without a U, the gap in r²SCAN of a compound with moments on an open d shell can be several times too narrow."]}, "run_times": {"this_property": ["r²SCAN single point with band energies, 6 runs (14 atoms, 240 k-points, spin-polarised): from 17 s (bands at 1 k-point) to 35 s (bands at 320 k-points) on 16 vCPUs (AMD EPYC), summing to 2.9 min.", "BoltzTraP2, band interpolation and Boltzmann transport (14 atoms, 4 bands, 615 irreducible k-points): 8 s on 4 vCPUs (AMD EPYC).", "Together these used 47 vCPU-minutes."]}}